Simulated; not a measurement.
{"formula": "NiAu2Te2", "space_group": "Ibam", "property": "Bader charges", "method": {"name": "r²SCAN, with Bader's analysis of the density", "program": "our DFT code", "known_error": "In our tests on over 100 crystals, our DFT code's and VASP's mean charges of an element differed by 0.01 e in the median, and by about 0.3 e at most, in perchlorates, where our DFT code's match a calculation with all the electrons."}, "notes": ["A Bader charge is not an oxidation state: in a salt it's usually smaller, and in an alloy it also counts how the atoms share the space.", "Our own script averages the atoms' charges, and gives any maximum of the density on a bond between two like atoms of a non-metal or metalloid to those atoms.", "Electrons between the atoms, as in an electride, count as an atom's unless the density has a maximum there.", "The values leave out spin–orbit coupling."], "caution": "The crystal's structure or ground state is in some doubt; see the notes after the results.", "values": {"mean_charges_e": {"Ni": 0.23, "Au": -0.27, "Te": 0.15}, "mean_basin_volumes_Å3": {"Ni": 11.3, "Au": 22.2, "Te": 24.6}}, "structure": {"cell": {"a": 6.096, "b": 11.606, "c": 5.932}, "sites": [["Ni", "4a", 0, 0, 0.25], ["Au", "8j", 0.212, 0.3789, 0], ["Te", "8j", 0.2509, 0.1325, 0]], "relaxed_in": "r²SCAN", "starting_structure": "a calculated one from the Alexandria database"}, "ground_state": {"method": "r²SCAN", "program": "our DFT code", "energy_above_hull_meV_per_atom": 126, "magnetic_order": "antiferromagnetic", "kind_of_order_is_decided_in_this_method": false}, "notes_on_the_results": {"notes": ["The remaining notes are on the crystal's structure and ground state.", "The magnetic order is undecided, since the lowest states are too close to rank with confidence. Only some starts reach its moments, and DFT often gives such a metal moments that the real one lacks, so this one's may not be real."]}, "run_times": {"this_property": ["Our DFT code, r²SCAN single point with Bader charges (20 atoms, 288 k-points, spin-polarised): 3.9 min on 16 vCPUs (Intel Xeon)."]}}